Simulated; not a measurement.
{"formula": "As2SeS2", "space_group": "P2_1/c", "property": "one free layer's structure and bands, and the energy to peel it off the crystal", "method": {"name": "r²SCAN+rVV10, with HSE06 for the gap that is marked so", "program": "dft", "known_error": "In our tests its exfoliation energies lay within the wide scatter of measurements for three crystals and 35% under the one measurement for a fourth, the gaps of 11 monolayers were on average a fifth narrower than tunnelling spectra give on a substrate (which itself narrows them), and the ionisation energies of three dichalcogenides were within 0.15 eV of the usual values on a substrate, so that with the narrow gaps their affinities came out 0.4 to 0.6 eV too large, while wide-gap BN's ionisation energy was 1.5 eV too small. Those tests were all without HSE06."}, "notes": ["X lies along the layer's a, and Y along its b.", "The layer's values leave out spin–orbit coupling.", "The shortest contact between the crystal's layers is S–S.", "The layer was relaxed with about 14 Å of vacuum between its images, keeping its symmetry, and wasn't tested for distortions or unstable vibrations. Its cell is converged to about 0.3% by its stress, with any steps made between relaxations in fixed cells.", "The space group and the ground state are the bulk crystal's, as are the sizes of the errors in the later notes, though their warnings about the method hold for the layer too.", "The remaining notes are on the crystal's structure and ground state.", "The gap in r²SCAN+rVV10 is typically 20 to 30% too narrow, by our tests."], "caution": "Some of these results are doubtful; see the notes after them.", "values": {"exfoliation_energy_meV_per_Å2": 18.8, "exfoliation_energy_meV_per_atom": 106, "layer_band_gap_eV": 2.34, "layer_gap_is_direct": null, "layer_least_direct_gap_eV": 2.36, "layer_least_direct_gap_at": "a point 0.8 of the way from Γ to X", "layer_band_gap_hse06_eV": 2.95, "layer_ionisation_energy_eV": 5.87, "layer_electron_affinity_eV": 3.53, "layer_magnetic_order": "none", "layer_thickness_between_outermost_nuclei_Å": 3.46, "layer_strain_when_freed_percent": {"least": -2.6, "greatest": -0.1}, "layer_spacing_in_the_crystal_Å": 4.28, "shortest_contact_between_layers_Å": 3.45}, "structure": {"free_layer": {"layer_group_in_its_standard_setting": "p2_1/b11", "cell": {"a": 9.453, "b": 11.61, "gamma": 90.0}, "columns": ["element", "x", "y", "height_Å"], "atoms": [["As", 0.1663, 0.0494, -1.258], ["As", 0.3337, 0.5494, -1.258], ["As", 0.6262, 0.7308, -0.151], ["As", 0.8738, 0.2308, -0.151], ["As", 0.1262, 0.7692, 0.151], ["As", 0.3738, 0.2692, 0.151], ["As", 0.6663, 0.4506, 1.258], ["As", 0.8337, 0.9506, 1.258], ["Se", 0.5834, 0.3606, -0.784], ["Se", 0.9166, 0.8607, -0.784], ["Se", 0.0834, 0.1394, 0.784], ["Se", 0.4166, 0.6394, 0.784], ["S", 0.1435, 0.6644, -1.729], ["S", 0.3565, 0.1644, -1.729], ["S", 0.2087, 0.4121, -0.193], ["S", 0.2913, 0.9121, -0.193], ["S", 0.7087, 0.0879, 0.193], ["S", 0.7913, 0.5879, 0.193], ["S", 0.6434, 0.8356, 1.729], ["S", 0.8566, 0.3356, 1.729]], "relaxed_in": "r²SCAN+rVV10"}, "bulk_crystal": {"cell": {"a": 4.483, "b": 9.458, "c": 11.921, "beta": 107.48}, "sites": [["As", "4e", 0.053, 0.1288, 0.2785], ["As", "4e", 0.2881, 0.673, 0.9833], ["Se", "4e", 0.1802, 0.0825, 0.6633], ["S", "4e", 0.0602, 0.7044, 0.5987], ["S", "4e", 0.3688, 0.6313, 0.3831]], "relaxed_in": "r²SCAN+rVV10", "starting_structure": "a calculated one from the Alexandria database"}}, "ground_state": {"method": "r²SCAN+rVV10", "program": "dft", "energy_above_hull_meV_per_atom": 20, "magnetic_order": "none"}, "notes_on_the_results": {"notes": ["The layer's gap comes out indirect, with its valence top at a point 0.7 of the way from Γ to X and its conduction bottom at X, but by under 0.1 eV, too little for the method to settle.", "In HSE06, by the DFT code, at the same positions and without spin–orbit coupling, the layer's gap is 2.95 eV, direct or nearly so. The crystal's gap in HSE06 is 1.79 eV.", "The remaining notes are on the crystal's structure and ground state.", "The crystal lies 20 meV per atom above another structure of this formula, one from our own calculations in space group P2_1/c too but with its atoms arranged differently."]}, "run_times": {"this_property": ["r²SCAN+rVV10 single point, 11 runs (20 atoms, 42 k-points): 5 to 13 s each on 16 vCPUs, summing to 96 s.", "r²SCAN+rVV10 single point, 2 runs (20 atoms, 6 k-points, cell with vacuum): 26 to 30 s each on 4 vCPUs (AMD EPYC).", "r²SCAN+rVV10 relaxation in a fixed cell, 5 runs (20 atoms, 6 k-points, cell with vacuum): from 16 s (6 steps) to 21 s (7 steps) on 16 vCPUs (AMD EPYC), summing to 95 s.", "r²SCAN+rVV10 single point with band energies, 4 runs (20 atoms, 6 k-points, cell with vacuum): from 14 s (bands at 9 k-points) to 39 s (bands at 39 k-points) on 16 vCPUs (AMD EPYC), summing to 1.7 min.", "HSE06 single point with band energies, 2 runs (20 atoms): 35 s (45 k-points, bands at 2 k-points) and 50 s (4 k-points, bands at 3 k-points, cell with vacuum) on 32 vCPUs (AMD EPYC).", "Together these used 2.1 vCPU-hours."]}}